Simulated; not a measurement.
{"formula": "MgCd4S5", "space_group": "I-4", "property": "point defect", "of": {"defect": "Ni on Mg's site"}, "method": {"name": "HSE06 supercell at one k-point, with the atoms held where r²SCAN+rVV10 left them after a search in PBEsol, and corrected for its size", "program": "VASP 6.6.1, with our DFT code for the band gap and the permittivities, and pydefect 0.10.1 for the correction", "known_error": "Twelve levels of V to Ni in five semiconductors, none an oxide or halide, lay 0.2 eV too near the valence band on average and up to 0.75."}, "notes": ["Charges from +4 to −2 were calculated, in a supercell of 50 atoms whose images lie 10.9 Å apart. There, at one mean-value k-point, away from Γ, VASP relaxed 33 defect structures with PBEsol, and then, with r²SCAN+rVV10, the best at each charge that the defect held. A relaxation stops, often at its first step in the second functional, once it is predicted to gain under 4 meV more in the first or 8 meV in the second, and that gain is counted. One that runs out of steps may have up to 50 meV left. The size correction (after Kumagai and Oba) uses a static permittivity of 8.2.", "VASP then ran HSE06 on four of the defect's structures and on the perfect cell, with the atoms held. Those are the states that were stable in r²SCAN or might become so, with any other spin that lay lowest in PBEsol but that neither of the two could hold, and the hybrid hasn't tested any other charge. The valence-band top is the perfect cell's highest level, moved by r²SCAN's step from its k-point to the true top, and the gap of 2.6 eV is HSE06's by our DFT code.", "Where Ni has a partly filled d or f shell, its levels are less sure, since its structures and spins come from semilocal functionals, and a hybrid too can misplace such a shell.", "An electron that might trap itself beside it wasn't sought. Only the nearest neighbours are listed, so longer bonds may be left out.", "The remaining notes are on the crystal's structure and ground state.", "The gap in r²SCAN+rVV10 is typically 20 to 30% too narrow, by our tests."], "caution": "Some of these results are doubtful; see the notes after them.", "structure": {"cell": {"a": 9.181, "c": 5.81}, "sites": [["Mg", "2a", 0, 0, 0], ["Cd", "8g", 0.1005, 0.2981, 0.5008], ["S", "2c", 0, 0.5, 0.25], ["S", "8g", 0.0966, 0.8053, 0.7585]], "relaxed_in": "r²SCAN+rVV10", "starting_structure": "a calculated one, made by putting other elements into a structure from the Materials Project or the Crystallography Open Database and relaxing it with the learned potential PET-OMat"}, "values": {"host_band_gap_eV": 2.58, "stable_charges": [1, 0, -1], "transition_levels": [{"charges": "+1/0", "above_valence_band_eV": 0.13, "below_conduction_band_eV": 2.46}, {"charges": "0/-1", "above_valence_band_eV": 2.54, "below_conduction_band_eV": 0.04}]}, "ground_state": {"method": "r²SCAN+rVV10", "program": "our DFT code", "energy_above_hull_meV_per_atom": 14, "magnetic_order": "none"}, "notes_on_the_results": {"notes": ["As the Fermi level rises through the gap, the defect's charge goes from +1 to 0, then −1. (+1/0) lies 0.13 eV above the valence-band top and 2.46 eV below the conduction-band bottom. (0/−1) lies 2.54 eV above the valence-band top and 0.04 eV below the conduction-band bottom.", "Counting from the valence-band top, the study from r²SCAN+rVV10's energies, in the same gap, has (+1/0) at 0.62 eV; (0/−1) at 2.43 eV.", "At a charge of 0, with two unpaired electrons and 88% of the atoms' spin on one Ni, it has 4 S at 2.29 Å, where Mg had 4 S at 2.44 Å. At a charge of −1, with one unpaired electron and 95% of the atoms' spin on one Ni, it has 4 S at 2.27 Å, where Mg had 4 S at 2.44 Å. At a charge of +1, with three unpaired electrons and 67% of the atoms' spin on one Ni, it has 4 S at 2.24 Å, where Mg had 4 S at 2.44 Å.", "In HSE06 some of the charge is in a band at a charge of +4, so that state is left out.", "The level (0/−1) lies so near the conduction-band bottom that the charge −1 may not be stable. HSE06 often makes so wide a gap too narrow, by a few tenths of an eV or, in the widest, by over 2 eV, so levels may lie further from one edge or both than is given, and one just inside the true gap may be missed."]}, "run_times": {"this_property": ["Our DFT code, r²SCAN single point, 2 runs (10 atoms): 8 s (45 k-points) and 16 s (160 k-points) on 4 vCPUs (AMD EPYC).", "Our DFT code, r²SCAN single point with band energies, 2 runs (10 atoms, 45 k-points): 8 s (bands at 3 k-points) and 15 s (bands at 42 k-points) on 4 vCPUs (AMD EPYC).", "Our DFT code, HSE06 single point (10 atoms, 45 k-points): 36 s on 16 vCPUs (AMD EPYC).", "Our DFT code, r²SCAN single point with band energies (10 atoms, 5×5×5 k-mesh, bands at 4 k-points): 12 s on 4 vCPUs (AMD EPYC).", "Our DFT code, r²SCAN DFPT Γ-point phonons, permittivity and Born charges with their ground state (10 atoms, 81 k-points, further k-points of its own for the field's response): 50 s on 16 vCPUs (AMD EPYC).", "pydefect, finite-size charge corrections, 41 runs: 2 to 3 s each on 4 vCPUs, summing to 91 s.", "Its runs, timed or not, include those on the perfect crystal, and the semilocal search for the defect's structures."]}}